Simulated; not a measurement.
{"formula": "BaW2O6(TeO3)", "space_group": "Pnma", "property": "orbital make-up of the electronic states", "method": {"name": "r²SCAN, with Löwdin's projections of the states", "program": "our DFT code", "known_error": "In our tests on 61 crystals, our DFT code and VASP agreed within 0.05 eV on a centre and 1 point on a share nine times in ten, but another choice of orbitals often changes a share by 10 to 60% of itself, and typically moves a centre by 0.1 eV, or by 0.3 for an early metal's d and 0.7 for a metal's p."}, "notes": ["Our DFT code projects the states on free atoms' orbitals, made orthogonal by Löwdin's method, and our own script averages over energy, so counts and shares are approximate.", "A shell's centre is the mean energy of the middle 80% of its filled states, over all its element's atoms, and its marks are the means around their 10% and 90% points. Its count includes its share of the bonds, so a formally empty shell has one too.", "What a shell has below the lowest energy that is counted, as in the 2s bands of N, O and F, is left out, so its count can be short.", "Energies are from the valence-band top, and states are counted down to −12 eV, or −17 for Ba 5p and Te 5s. A shell may have gaps between its marks, so its centre is a mean and needn't be a level. Weight in a distant band can pull a mark far out, and the centre too.", "The shares of the highest filled and the lowest empty state are means over any states that are degenerate with them. Those within 0.3 eV can differ, since a flatter band nearby can outweigh that state.", "The rest of the states lies in shells that aren't named, such as most elements' outer s, or in no orbital, as between the atoms. Most metals' empty p shells aren't projected on, so their neighbours' counts and shares take in part of that weight.", "The empty d shell of Ba is projected on for the shares, and not for the counts.", "The d shell of Ba is wide enough to take in part of the neighbours' states, so its weight in the filled states can be too high.", "These states are calculated without spin–orbit coupling, which would split Ba 5p, Te 5p and W 5d.", "The remaining notes are on the crystal's structure and ground state.", "In a wide-gap oxide of Ti, V, Nb, Ta, Mo or W, the gap in r²SCAN is typically 0 to 15% below the measured edge of absorption, by our tests.", "With spin–orbit coupling a gap in r²SCAN is usually too narrow, so it needn't be nearer the real one than the gap without."], "caution": "The crystal's structure or ground state is in some doubt; see the notes after the results.", "structure": {"cell": {"a": 14.033, "b": 5.594, "c": 9.883}, "sites": [["Ba", "4c", 0.1071, 0.25, 0.0579], ["W", "4c", 0.1721, 0.25, 0.4512], ["W", "4c", 0.4796, 0.25, 0.7702], ["Te", "4c", 0.3681, 0.25, 0.2007], ["O", "4c", 0.0694, 0.25, 0.5691], ["O", "4c", 0.2442, 0.25, 0.2749], ["O", "4c", 0.441, 0.25, 0.5984], ["O", "8d", 0.0825, 0.0016, 0.8078], ["O", "8d", 0.087, 0.002, 0.332], ["O", "8d", 0.2348, 0.0094, 0.5209]], "relaxed_in": "r²SCAN", "starting_structure": "a calculated one from the Materials Cloud three-dimensional crystals database, as copied in the data set Massive Atomic Diversity"}, "values": {"filled_shells": {"Ba 5p": {"electrons_per_atom": 5.9, "centre_eV": -10.09, "lower_mark_eV": -10.3, "upper_mark_eV": -8.7}, "W 5d": {"electrons_per_atom": 3.1, "centre_eV": -4.14, "lower_mark_eV": -5.7, "upper_mark_eV": -2.5}, "Te 5s": {"electrons_per_atom": 1.4, "centre_eV": -7.46, "lower_mark_eV": -9.9, "upper_mark_eV": -0.4}, "Te 5p": {"electrons_per_atom": 1.8, "centre_eV": -3.98, "lower_mark_eV": -5.8, "upper_mark_eV": -0.8}, "O 2p": {"electrons_per_atom": 4.9, "centre_eV": -2.44, "lower_mark_eV": -5.3, "upper_mark_eV": -0.6}}, "shares_within_0.3_eV_of_the_valence_band_top_percent": {"O 2p": 81, "Te 5s": 7, "Te 5p": 7, "Ba 5d": 1, "W 5d": 1, "the rest": 2}, "shares_within_0.3_eV_of_the_conduction_band_bottom_percent": {"W 5d": 63, "O 2p": 25, "Te 5p": 5, "Ba 5d": 2, "the rest": 5}, "shares_of_the_highest_filled_state_percent": {"O 2p": 81, "Te 5s": 8, "Te 5p": 7, "W 5d": 2, "Ba 5d": 1, "the rest": 2}, "shares_of_the_lowest_empty_state_percent": {"W 5d": 59, "O 2p": 21, "Te 5p": 12, "Ba 5d": 1, "the rest": 6}}, "ground_state": {"method": "r²SCAN", "program": "our DFT code", "energy_above_hull_meV_per_atom": 0, "magnetic_order": "none"}, "notes_on_the_results": {"notes": ["The highest energy at which Ba 5p holds most of the states is −9.95 eV, and the next band begins 0.45 eV above that.", "The remaining notes are on the crystal's structure and ground state.", "The ground state's band edges weren't searched for again with spin–orbit coupling, so its gap with that may be too wide."]}, "run_times": {"this_property": ["Our DFT code, r²SCAN single point with density of states, 2 runs (52 atoms, 45 k-points, 240-point k-mesh for the density of states): 2.5 to 2.7 min each on 16 vCPUs (AMD EPYC).", "Of these, the runs added for the analysis of the shells (methods run: r²SCAN) used 43 vCPU-minutes.", "Of these, the runs added for the analysis of the band edges (methods run: r²SCAN) used 39 vCPU-minutes.", "A calculation may also rest on runs that weren't added for it."]}}